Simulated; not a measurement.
{"formula": "RbAu4TlP2", "space_group": "I-4", "property": "band gap", "method": {"name": "HSE06, without phonons or spin–orbit coupling, but for the values that name the coupling", "program": "dft", "known_error": "In our tests on 56 compounds of Tl, Pb or Bi, HSE06 without spin–orbit coupling missed the measured gap by 0.5 eV on average, and was usually too wide."}, "notes": ["HSE06's band edges were sought on its k-mesh, at points where the ground state's bands lie at or near their edges, and where its own levels pointed to a narrower gap. So a place that symmetry doesn't fix is usually taken from those bands, and is only rough.", "The change that spin–orbit coupling makes to the gap is from HSE06 made self-consistent with it.", "In our tests on 16 gaps under 4 eV, HSE06 with the coupling was 0.2 eV narrower than measured on average, and it can be 1 eV narrower in an ionic crystal.", "Coordinates of k are in the reciprocal axes of the conventional cell."], "structure": {"cell": {"a": 5.598, "c": 14.554}, "sites": [["Rb", "2a", 0, 0, 0], ["Au", "8g", 0.073, 0.2442, 0.6283], ["Tl", "2c", 0, 0.5, 0.25], ["P", "2b", 0, 0, 0.5], ["P", "2d", 0, 0.5, 0.75]], "relaxed_in": "r²SCAN+rVV10", "starting_structure": "a calculated one from the Open Quantum Materials Database"}, "values": {"band_gap_eV": 1.37, "gap_type": "indirect", "valence_top_at": "Γ", "conduction_bottom_at": "near k = (0.25, 0.32, 1)", "least_direct_gap_eV": 1.61, "least_direct_gap_at": "zone-boundary point k = (0.5, 0.5, 0.5)", "band_gap_with_spin_orbit_eV": 1.07, "least_direct_gap_with_spin_orbit_eV": 1.41}, "ground_state": {"method": "r²SCAN+rVV10", "program": "dft", "energy_above_hull_meV_per_atom": 107, "band_gap_eV": 1.02, "band_gap_with_spin_orbit_eV": 0.74, "magnetic_order": "none"}, "run_times": {"this_property": ["HSE06 single point with band energies, 3 runs (8 atoms): from 22 s (75 k-points, bands at 1 k-point) to 55 s (75 k-points, bands at 6 k-points) on 16 vCPUs (Intel Xeon), summing to 99 s.", "HSE06+SOC single point with band energies (8 atoms, 3×3×3 k-mesh, bands at 4 k-points): 2.9 min on 16 vCPUs (Intel Xeon).", "Together these used 72 vCPU-minutes."]}}